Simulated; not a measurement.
{"formula": "BaAl2Se4", "space_group": "I422", "property": "spin–orbit splittings at the band edges", "method": {"name": "r²SCAN with spin–orbit coupling", "program": "dft", "known_error": "In our tests on 11 semiconductors with no atom heavier than tellurium, r²SCAN's split-off energies were typically 5% under the measured ones (in Carrier and Wei, arXiv:cond-mat/0403409), while its gaps are usually too narrow, and its spin splittings have had only one test against measurement (Sakano et al., arXiv:1205.3005)."}, "notes": ["The bands, and so the gap, were made self-consistent with spin–orbit coupling, with no atom moved.", "Coordinates of k are in the reciprocal axes of the conventional cell.", "The remaining notes are on the crystal's structure and ground state.", "The gap in r²SCAN+rVV10 is typically 20 to 30% too narrow, by our tests."], "structure": {"cell": {"a": 8.044, "c": 6.165}, "sites": [["Ba", "2a", 0, 0, 0], ["Al", "4c", 0, 0.5, 0], ["Se", "8j", 0.1614, 0.6614, 0.25]], "relaxed_in": "r²SCAN+rVV10", "starting_structure": "a calculated one from the Alexandria database"}, "values": {"r²SCAN_gap_without_the_coupling_eV": 3.7, "r²SCAN_gap_with_the_coupling_eV": 3.57, "valence_top_at": "near k = (0, 0, 0.02)", "conduction_bottom_at": "zone-boundary point k = (1, 0, 0)", "valence_spin_splitting_meV": 4, "valence_spin_splitting_coefficient_α_eV_Å": 0.11, "conduction_spin_splitting_meV": 0, "conduction_spin_splitting_coefficient_α_eV_Å": "under 0.05"}, "ground_state": {"method": "r²SCAN+rVV10", "program": "dft", "energy_above_hull_meV_per_atom": 9, "magnetic_order": "none"}, "notes_on_the_results": {"notes": ["Without the coupling, neither edge is a threefold level that lies clear of the other bands, so no split-off energy is given.", "Spins at the valence edge: the band's two branches lie 3.8 meV apart. The edge lies 0.017 Å⁻¹ from Γ, where time reversal makes them meet, and under 1 meV higher than the band there. Near Γ they part by 2αk, with a linear coefficient α of 0.11 eV Å along [0 0 1] and next to nothing across it. The spins keep mostly to one axis, along [0 0 1]. Their component along it makes up 100% of their squared length, with each direction of k weighted by its splitting squared. Rashba's pattern makes up 0% of the spins' squared length, with the same weights.", "Spins at the conduction edge: the band's two branches lie within 1 meV of each other. Near the zone-boundary point k = (1, 0, 0) they have no splitting that is linear in k, or one with a coefficient under 0.05 eV Å. The fit gives about 0.025, which is too small to be resolved here.", "The remaining notes are on the crystal's structure and ground state.", "The crystal lies 9 meV per atom above another structure of this formula, one from the Materials Project in space group Cccm."]}, "run_times": {"this_property": ["r²SCAN single point, 2 runs (7 atoms): 5 s (45 k-points) and 10 s (192 k-points) on 4 vCPUs (AMD EPYC).", "r²SCAN single point with band energies, 3 runs (7 atoms, 45 k-points): from 7 s (bands at 7 k-points) to 14 s (bands at 36 k-points) on 4 vCPUs (AMD EPYC), summing to 33 s.", "r²SCAN+SOC single point with band energies (7 atoms, 45 k-points, with a search for the band edges over many further k-points): 19 s on 16 vCPUs (AMD EPYC).", "Together these used 8.3 vCPU-minutes."]}}